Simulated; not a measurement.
{"material": "amorphous SiO₂/largely crystalline HfO₂ with an oxide layer of 50% Lu and 50% Pm", "family": "dipole layers between amorphous silica and largely crystalline hafnia", "design": {"dopant": "Lu", "codopant": "Pm", "share": 50}, "added_cations_1e14_per_cm2": {"Lu": 3.63, "Pm": 3.63}, "method": "Learned potentials made this structure. NEP89 quenched the two films, and PET-MAD relaxed them, and then, with every mass set to 25 u, melted the middle of the stack at 5000 K, held it at 3200 K for 4.5 ps, cooled it to 1400 K in 9 ps and then to 100 K, and relaxed it. r²SCAN in our DFT code at 500 eV (PAW, Γ point, dipole correction) then relaxed it for up to 12 steps, towards 0.12 eV/Å. Atoms tagged 0 stayed where the potentials put them, and those tagged 2 moved as one body. The undoped stacks' and crystalline oxides' values were calculated beforehand in our DFT code, with the same PAW files. A threshold shift is the vacuum step of a blank, which is the same stack with a layer of HfO₂, less this stack's. The learned potential is poor for open 4f shells, so it melted La in place of Pm, and only the DFT relaxation tells the two apart. There Pm is trivalent, with its 4f electrons held in the core, so their levels are left out of the gap.", "check_against_measurements": "This method missed its check: for six elements, differences between mean shifts were 0.32 V off, where 0.25 was allowed and predicting no change gives 0.44. That supports a large change's direction, and not its size. The other quantities are unchecked. No measured shift was compared for Lu. No measured shift was compared for Pm.", "limits": "There is no silicon channel, gate metal or fixed charge, and the layer was put at the interface by hand. The potentials have no explicit long-range electrostatics. PET-MAD's energies favour large dipoles more than r²SCAN's do, so it probably exaggerates differences between layers. The slab's free faces can set its gap. The melt's height is fixed by an assumed volume for each oxide, which the added thickness mostly repeats.", "note": "This is one small glass. Its step scatters from glass to glass by 0.6 to 1.2 V, depending on the layer, so only the mean of many is a prediction. A state's shares are as our DFT code divides it among the atoms, and another division would give other shares.", "caution": "Some of these results are doubtful; see the notes after them.", "zero_of_the_shifts": "The blank only adds HfO₂ to HfO₂, which should shift nothing, yet its vacuum step lies 0.26 ± 0.05 V from that of the stack with no layer, for an unknown cause. So the zero of these shifts is unsure by about that much, and those from the blank were mostly more negative than the measured ones.", "threshold_shift_of_all_cells_V": {"mean": -0.48, "standard_error": 0.073, "cells": 127, "mean_from_the_stack_with_no_layer": -0.215}, "r2SCAN": {"vacuum_step_hafnia_less_silica_eV": -1.21, "slab_gap_eV": 4.316, "highest_filled_state_shares": {"O": 0.95, "Si": 0.0, "Hf": 0.03, "Pm": 0.01, "Lu": 0.01}, "lowest_empty_state_shares": {"O": 0.48, "Si": 0.01, "Hf": 0.47, "Pm": 0.02, "Lu": 0.02}, "threshold_shift_V": -0.172, "largest_force_left_eV_per_angstrom": 0.06, "dopants": {"Lu": {"effective_coordination_number": 4.85, "oxygen_bond_angstrom": 2.19, "share_of_its_oxygens_on_Si": 0.79, "share_of_its_oxygens_on_Hf": 0.32}, "Pm": {"effective_coordination_number": 5.3, "oxygen_bond_angstrom": 2.35, "share_of_its_oxygens_on_Si": 0.4, "share_of_its_oxygens_on_Hf": 0.7}}, "Si_O_Si_bridges": 39, "oxygens_on_one_Si": 18, "O_O_bonds": 0}, "structure_from_the_learned_potentials": {"cell_angstrom": [10.5, 10.5, 29.0], "elements": "O O O O O O O O Si O Si O O O Si O Si O O Si O Si O O Si Si Si O O O Si O O O Si O Si O O O Si O O O O O O O O Si Si Si Si O Si O O O O Si O O Si O Si O Si O O O Si Si Hf O O Hf Hf O O O O Hf O O O O O Hf O Hf O O O O Hf O O Hf O Hf O Hf O O O O O O Hf O O O O Hf Hf Hf O Hf O O Hf O O O Hf O Hf O O O Hf Hf O O Hf O Hf O O O Hf O Hf O O Pm Lu O Pm O O O Pm Lu Lu O Lu Pm O O O O O O", "tags": "00101010110110110010100000011110010101010110100010100010111100111010101121212222121221211112112121121212221122221211212211212212212211211112121111111111111111111111", "positions_angstrom": [[5.346, 7.885, 5.386], [6.791, 5.822, 5.787], [6.217, 7.988, 9.911], [0.037, 2.566, 6.602], [4.302, 7.49, 12.94], [3.437, 4.273, 8.021], [5.356, 1.816, 12.04], [1.665, 0.792, 5.634], [4.349, 6.028, 12.231], [7.063, 2.039, 10.032], [1.586, 2.216, 6.396], [7.476, 5.043, 10.008], [7.682, 10.145, 10.509], [2.336, 8.826, 7.133], [8.045, 0.864, 9.374], [1.72, 3.488, 9.791], [7.77, 0.373, 6.235], [4.191, 5.452, 5.763], [7.218, 3.613, 12.23], [1.474, 7.513, 7.609], [4.136, 10.265, 11.285], [8.383, 5.905, 6.056], [7.542, 0.557, 7.83], [5.347, 9.317, 7.583], [9.937, 8.491, 5.846], [5.214, 8.133, 8.697], [2.143, 9.734, 5.772], [0.178, 3.4, 11.759], [7.545, 1.428, 16.162], [3.781, 8.572, 9.414], [8.347, 10.227, 12.037], [5.153, 6.782, 7.782], [8.458, 3.424, 7.922], [2.694, 1.954, 12.047], [2.932, 2.97, 8.836], [2.178, 8.255, 11.356], [5.375, 6.476, 6.185], [0.19, 7.004, 16.185], [8.534, 5.994, 7.682], [5.978, 5.91, 11.987], [9.028, 3.075, 6.424], [9.817, 10.446, 15.274], [9.972, 4.818, 9.513], [8.937, 9.77, 5.936], [1.204, 5.71, 11.279], [9.098, 7.178, 5.31], [3.725, 9.862, 5.33], [1.899, 6.135, 6.829], [9.568, 1.245, 9.645], [8.52, 4.809, 8.792], [7.803, 2.914, 16.649], [2.922, 4.879, 6.59], [5.168, 9.394, 5.954], [10.449, 7.977, 7.301], [0.724, 0.371, 14.575], [0.84, 8.941, 5.067], [3.516, 4.89, 13.001], [9.912, 10.082, 12.094], [7.394, 9.28, 12.965], [3.99, 1.461, 11.245], [6.382, 10.398, 5.521], [2.355, 1.893, 7.783], [2.191, 6.81, 10.595], [4.012, 2.201, 9.787], [6.875, 2.155, 11.627], [8.192, 1.866, 5.727], [2.902, 9.436, 10.456], [2.261, 3.598, 5.798], [1.593, 7.074, 9.137], [8.988, 4.465, 5.572], [0.598, 4.386, 10.543], [7.371, 5.144, 11.636], [3.931, 2.412, 23.508], [0.585, 1.749, 13.658], [2.642, 4.165, 23.878], [2.654, 5.788, 19.824], [1.266, 4.164, 22.408], [0.143, 9.415, 22.111], [7.923, 5.908, 21.917], [7.918, 9.409, 21.916], [1.577, 9.646, 13.977], [3.928, 9.412, 23.508], [1.512, 2.447, 17.949], [5.396, 5.913, 22.11], [5.082, 7.662, 23.929], [7.03, 4.226, 20.15], [2.67, 9.413, 21.925], [5.329, 0.369, 18.565], [8.782, 2.841, 18.014], [2.145, 3.433, 13.42], [6.67, 0.475, 20.287], [7.888, 7.661, 23.869], [4.169, 6.059, 18.505], [6.176, 2.272, 18.671], [1.265, 7.665, 22.409], [6.622, 9.375, 18.073], [2.637, 0.663, 23.879], [2.513, 9.566, 19.793], [1.792, 7.655, 20.279], [3.933, 5.912, 23.506], [6.796, 7.701, 20.289], [6.517, 4.164, 22.403], [4.039, 4.124, 20.212], [10.328, 7.665, 23.933], [5.084, 4.163, 23.93], [2.64, 7.665, 23.881], [9.062, 0.614, 19.628], [1.435, 4.171, 20.28], [9.176, 9.412, 23.5], [2.673, 5.916, 21.924], [0.146, 2.415, 22.112], [5.392, 9.415, 22.113], [4.582, 0.604, 16.747], [9.178, 2.414, 23.501], [3.136, 1.905, 16.561], [8.055, 9.311, 19.637], [5.079, 0.664, 23.932], [2.64, 2.57, 19.744], [7.886, 0.665, 23.865], [10.326, 0.664, 23.929], [7.973, 6.146, 19.797], [3.77, 0.847, 19.684], [7.889, 4.166, 23.878], [6.577, 6.088, 18.278], [6.509, 0.664, 22.4], [7.92, 2.422, 21.917], [5.128, 7.662, 17.589], [0.149, 5.916, 22.116], [10.331, 4.162, 23.931], [1.387, 0.75, 20.252], [1.263, 0.664, 22.407], [9.178, 5.912, 23.503], [9.12, 9.086, 17.75], [8.747, 3.879, 15.611], [6.512, 7.664, 22.399], [0.715, 4.477, 14.376], [5.381, 4.287, 18.676], [1.577, 0.823, 15.923], [9.351, 7.676, 19.864], [2.671, 2.41, 21.926], [0.107, 7.61, 18.109], [5.394, 2.415, 22.112], [7.813, 2.188, 19.793], [9.157, 5.796, 18.081], [7.977, 1.306, 12.492], [2.195, 7.674, 14.719], [9.386, 3.757, 13.483], [3.162, 3.007, 14.984], [10.426, 0.648, 17.717], [1.91, 0.077, 10.048], [3.674, 6.152, 10.729], [6.635, 7.549, 16.061], [7.706, 9.644, 15.698], [5.749, 8.643, 11.794], [7.728, 5.846, 16.493], [1.319, 9.258, 18.188], [0.507, 1.128, 11.199], [0.437, 4.519, 16.875], [6.58, 4.005, 16.809], [3.774, 7.758, 16.207], [1.407, 5.983, 18.271], [4.22, 8.989, 18.872], [8.633, 5.556, 12.529], [3.83, 3.192, 17.94]]}, "structure_after_r2SCAN": {"cell_angstrom": [10.5, 10.5, 29.0], "elements": "O O O O O O O O Si O Si O O O Si O Si O O Si O Si O O Si Si Si O O O Si O O O Si O Si O O O Si O O O O O O O O Si Si Si Si O Si O O O O Si O O Si O Si O Si O O O Si Si Hf O O Hf Hf O O O O Hf O O O O O Hf O Hf O O O O Hf O O Hf O Hf O Hf O O O O O O Hf O O O O Hf Hf Hf O Hf O O Hf O O O Hf O Hf O O O Hf Hf O O Hf O Hf O O O Hf O Hf O O Pm Lu O Pm O O O Pm Lu Lu O Lu Pm O O O O O O", "tags": "00101010110110110010100000011110010101010110100010100010111100111010101121212222121221211112112121121212221122221211212211212212212211211112121111111111111111111111", "positions_angstrom": [[5.346, 7.885, 5.386], [6.791, 5.822, 5.787], [6.235, 8.04, 9.894], [0.037, 2.566, 6.602], [4.276, 7.589, 12.863], [3.437, 4.273, 8.021], [5.366, 1.687, 11.999], [1.665, 0.792, 5.634], [4.38, 6.118, 12.193], [7.055, 2.131, 9.977], [1.586, 2.216, 6.396], [7.474, 5.061, 9.997], [7.571, 10.254, 10.55], [2.336, 8.826, 7.133], [8.008, 0.91, 9.362], [1.723, 3.503, 9.752], [7.77, 0.373, 6.235], [4.191, 5.452, 5.763], [6.963, 3.688, 12.185], [1.474, 7.513, 7.609], [4.081, 10.238, 11.237], [8.383, 5.905, 6.056], [7.542, 0.557, 7.83], [5.347, 9.317, 7.583], [9.937, 8.491, 5.846], [5.214, 8.133, 8.697], [2.143, 9.734, 5.772], [0.168, 3.383, 11.651], [7.465, 1.444, 15.927], [3.766, 8.523, 9.396], [8.32, 10.356, 12.037], [5.153, 6.782, 7.782], [8.458, 3.424, 7.922], [2.674, 1.956, 11.951], [2.932, 2.97, 8.836], [2.16, 8.208, 11.341], [5.375, 6.476, 6.185], [0.34, 7.19, 15.793], [8.534, 5.994, 7.682], [6.026, 6.065, 11.992], [9.028, 3.075, 6.424], [9.805, 10.507, 15.124], [9.984, 4.858, 9.471], [8.937, 9.77, 5.936], [1.249, 5.668, 11.267], [9.098, 7.178, 5.31], [3.725, 9.862, 5.33], [1.899, 6.135, 6.829], [9.538, 1.237, 9.623], [8.52, 4.809, 8.792], [7.72, 2.935, 16.39], [2.922, 4.879, 6.59], [5.168, 9.394, 5.954], [10.449, 7.977, 7.301], [0.696, 0.396, 14.39], [0.84, 8.941, 5.067], [3.522, 5.012, 12.978], [9.858, 10.088, 12.032], [7.358, 9.483, 13.023], [3.98, 1.421, 11.202], [6.382, 10.398, 5.521], [2.355, 1.893, 7.783], [2.217, 6.777, 10.565], [4.028, 2.189, 9.76], [6.82, 2.219, 11.568], [8.192, 1.866, 5.727], [2.87, 9.386, 10.425], [2.261, 3.598, 5.798], [1.582, 7.051, 9.13], [8.988, 4.465, 5.572], [0.598, 4.395, 10.484], [7.355, 5.179, 11.623], [3.91, 2.484, 23.138], [0.498, 1.754, 13.465], [2.621, 4.237, 23.508], [2.604, 5.864, 19.452], [1.244, 4.235, 22.038], [0.122, 9.486, 21.742], [7.902, 5.979, 21.548], [7.896, 9.48, 21.547], [1.572, 9.736, 13.725], [3.907, 9.484, 23.139], [1.399, 2.584, 17.603], [5.375, 5.984, 21.74], [5.061, 7.734, 23.559], [6.999, 4.304, 19.793], [2.648, 9.484, 21.556], [5.318, 0.436, 18.211], [8.766, 2.918, 17.709], [2.15, 3.51, 13.25], [6.645, 0.535, 19.925], [7.866, 7.732, 23.5], [4.15, 6.154, 18.197], [6.144, 2.35, 18.338], [1.244, 7.736, 22.04], [6.62, 9.445, 17.717], [2.616, 0.734, 23.51], [2.507, 9.638, 19.431], [1.771, 7.724, 19.902], [3.912, 5.984, 23.136], [6.772, 7.761, 19.906], [6.496, 4.235, 22.033], [3.99, 4.185, 19.869], [10.307, 7.736, 23.563], [5.063, 4.234, 23.561], [2.618, 7.737, 23.512], [9.035, 0.683, 19.274], [1.372, 4.242, 19.932], [9.155, 9.484, 23.131], [2.652, 5.988, 21.555], [0.125, 2.486, 21.742], [5.371, 9.486, 21.743], [4.582, 0.661, 16.403], [9.157, 2.485, 23.132], [3.136, 1.947, 16.259], [8.058, 9.372, 19.283], [5.058, 0.735, 23.563], [2.574, 2.659, 19.377], [7.865, 0.736, 23.496], [10.305, 0.735, 23.56], [7.948, 6.221, 19.407], [3.704, 0.944, 19.232], [7.868, 4.237, 23.509], [6.549, 6.137, 17.893], [6.488, 0.736, 22.031], [7.899, 2.493, 21.548], [5.12, 7.741, 17.259], [0.128, 5.987, 21.747], [10.31, 4.233, 23.562], [1.349, 0.819, 19.87], [1.242, 0.735, 22.038], [9.157, 5.983, 23.134], [9.119, 9.166, 17.427], [8.69, 3.873, 15.374], [6.491, 7.736, 22.03], [0.697, 4.334, 14.34], [5.328, 4.364, 18.346], [1.558, 0.875, 15.707], [9.334, 7.717, 19.494], [2.65, 2.482, 21.556], [0.124, 7.667, 17.705], [5.372, 2.486, 21.743], [7.784, 2.252, 19.452], [9.118, 5.911, 17.617], [8.042, 1.49, 12.419], [2.177, 7.767, 14.441], [9.361, 3.531, 13.362], [3.298, 2.916, 14.629], [10.465, 0.668, 17.469], [1.862, -0.005, 9.981], [3.716, 6.155, 10.682], [6.624, 7.646, 15.715], [7.724, 9.707, 15.538], [5.784, 8.722, 11.776], [7.624, 5.869, 16.071], [1.302, 9.344, 17.852], [0.513, 1.107, 11.147], [0.277, 4.469, 16.676], [6.496, 4.03, 16.474], [3.742, 7.85, 15.941], [1.342, 5.993, 17.926], [4.231, 9.077, 18.555], [8.655, 5.45, 12.501], [3.758, 3.299, 17.594]]}, "notes_on_the_results": {"known_limit": "Where our DFT code holds a lanthanide's 4f shell in the core, it uses pslibrary's PAW files with an added f projector. That projector was set by agreement with VASP, so a repeat in VASP isn't wholly independent. "}, "run_times": ["melt and quench of 2 cells with the learned potential PET-MAD, 64 runs (164 atoms): 2,799 to 5,466 s each on 4 vCPUs (AMD EPYC, Intel Xeon).", "r²SCAN relaxation in our DFT code, 128 runs (164 atoms): 192 to 1,588 s each on 16 vCPUs (AMD EPYC, Intel Xeon).", "HSE06 single point in our DFT code, 4 runs (164 atoms): 889 to 1,066 s each on 16 vCPUs (Intel Xeon)."]}